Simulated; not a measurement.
{"formula": "ZnS", "space_group": "P6_3mc", "property": "point defect", "of": {"defect": "Fe on Zn's site", "site": ["Zn", "2a", 0, 0, 0]}, "method": {"name": "r²SCAN supercell at one k-point, searched from several starting structures in PBEsol, corrected for its size, and set against HSE06's band edges, with the energies of the states that are stable or nearly so from a larger supercell of 112 atoms", "program": "VASP 6.6.1, with our DFT code for the band edges and the permittivity, and pydefect 0.10.1 for the correction", "known_error": "Twenty-nine levels of Ti to Cu, nearly all in tetrahedral semiconductors, were 0.2 eV from measured ones on average, but both in gaps of over 3.5 eV were 0.8 too high; formation energies were 0.5 eV off for Schottky and Frenkel pairs, nearly all in halides, and a like calculation of neutral oxygen vacancies was 0.8 eV off; those tests had no larger supercell."}, "notes": ["Where Fe has a partly filled d or f shell, its levels are less sure, since r²SCAN misplaces such a shell.", "An electron that might trap itself beside it wasn't sought. Only the nearest neighbours are listed, so longer bonds may be left out. An element's sites are numbered in the order in which the structure lists them. HSE06 often makes so wide a gap too narrow, by a few tenths of an eV or, in the widest, by over 2 eV, so levels may lie further from one edge or both than is given, and one just inside the true gap may be missed. The edges' error also passes into the formation energies of charged states, and of those with a shallow or localised carrier.", "The remaining notes are on the crystal's structure and ground state.", "The gap in r²SCAN is typically 20 to 30% too narrow, by our tests."], "caution": "Some of these results are doubtful; see the notes after them.", "values": {"host_band_gap_eV": 3.4, "stable_charges": [1, 0, -1], "transition_levels": [{"charges": "+1/0", "above_valence_band_eV": 1.09, "below_conduction_band_eV": 2.31}, {"charges": "0/-1", "above_valence_band_eV": 2.88, "below_conduction_band_eV": 0.52}], "formation_energy_with_fermi_level_at_valence_band_top_eV": {"+1": -0.83, "0": 0.26, "-1": 3.15}, "formation_energy_with_fermi_level_in_mid_gap_eV": 0.26, "growth_for_these_energies": {"favours_the_defect": "most", "chemical_potentials_from_elements_at_0_K_eV": {"Fe": 0.0, "Zn": -0.86}, "in_equilibrium_with": ["solid FeS from the Materials Project"]}, "unpaired_electrons": {"+1": 5, "0": 4, "-1": 3}, "capture_of_a_carrier": {"charge_before": 1, "captures": "electron", "zero_phonon_line_eV": 2.31, "relaxation_energy_eV": 0.28, "mean_phonon_energy_meV": 33, "huang_rhys_factor": 8.5, "classical_barrier_to_nonradiative_capture_eV": 3.76, "emission_peak_if_radiative_eV": 2.04, "emission_width_at_300_K_eV": 0.3}}, "measured": ["Measured on ZnS (phase not stated): defect level above the valence band 2.01 eV (for Fe, donor (0/+), substitutional on cation site).", "Measured on ZnS (phase not stated): defect level above the valence band 1.75 eV (for Fe, single donor (0/+))."], "structure": {"cell": {"a": 3.809, "c": 12.466}, "sites": [["Zn", "2a", 0, 0, 0], ["Zn", "2b", "1/3", "2/3", 0.2499], ["S", "2a", 0, 0, 0.1871], ["S", "2b", "1/3", "2/3", 0.4375]], "relaxed_in": "r²SCAN", "starting_structure": "a measured one from the Crystallography Open Database"}, "ground_state": {"method": "r²SCAN", "program": "our DFT code", "energy_above_hull_meV_per_atom": 0, "magnetic_order": "none"}, "notes_on_the_results": {"notes": ["Charges from +2 to −2 were calculated, in a supercell of 56 atoms whose images lie 10.1 Å apart. There, at one mean-value k-point, away from Γ, VASP relaxed 63 defect structures with PBEsol, and then, with r²SCAN, the best at each charge that the defect held. A relaxation stops, often at its first step in the second functional, once it is predicted to gain under 4 meV more in the first or 8 meV in the second, and that gain is counted. One that runs out of steps may have up to 50 meV left. The size correction (after Kumagai and Oba) uses a static permittivity of 8.4 to 8.6 by axis. Each of two sites of Zn had its own search through the charges. The numbers here are for the site Zn1, on which the defect costs least in r²SCAN, to within 0.1 eV, in mid-gap.", "Aligned by the mean electrostatic potential, HSE06's valence-band top lies 0.46 eV below r²SCAN's, and its conduction-band bottom 0.20 eV above r²SCAN's, whose gap is 2.74 eV with the supercell's settings. Unless it is said below, a deep level stays put while those edges move, so its depth changes by that edge's shift.", "With r²SCAN, VASP also relaxed the states that are stable or nearly so in a larger supercell, of 112 atoms whose images lie 13.2 Å apart, and corrected them likewise. That changed their energies by 0.00 eV at +1, +0.01 eV at 0 and −0.01 eV at −1. The results include those changes, while the structures, the relaxation that follows a capture and any other state's energy are the first cell's. Counting from the valence-band top, the first cell alone gave (+1/0) at 1.08 eV; (0/−1) at 2.90 eV.", "At a charge of 0, with four unpaired electrons and 93% of the atoms' spin on one Fe, it has 4 S at 2.35 Å, where Zn had 4 S at 2.33 Å. At a charge of −1, with three unpaired electrons and 98% of the atoms' spin on one Fe, it has 4 S at 2.32 Å, where Zn had 4 S at 2.33 Å. At a charge of +1, with five unpaired electrons and 84% of the atoms' spin on one Fe, it has 4 S at 2.30 Å, where Zn had 4 S at 2.33 Å.", "At a charge of +1 the defect can capture an electron from the conduction-band bottom, which frees 2.31 eV. The atoms then move, by 1.4 amu^½ Å in mass-weighted distance, and give 0.28 eV to phonons, so the emission peaks at 2.04 eV. Of that relaxation, 0.12 eV is the correction for the cell's size, mostly for the ions' polarisation beyond it. The motion and its forces are only those within the cell. By the forces that set off that motion, the phonons' mean energy is 33 meV, and so the Huang–Rhys factor is 8.5. That makes the band 0.22 eV wide at half its height in the cold, and 0.30 eV at 300 K. The two states' parabolas cross 3.8 eV up, which is the classical barrier to capture without light. Any error in HSE06's gap passes into these energies. Stiff modes rule the phonons' mean energy, so the Huang–Rhys factor is a lower bound. This isn't the light of a transition within Fe's own d or f shells, which wasn't calculated. In our tests in GaN, this method's emission peaks were 0.15 to 0.9 eV too low.", "The levels on the other site are only for information, and are from r²SCAN's energies in the first supercell, counted from HSE06's valence-band top. On Zn2 it costs as much in mid-gap, and has (+1/0) at 1.09 eV; (0/−1) at 2.92 eV.", "With the Fermi level at the valence-band top, the formation energy is 0.61 eV at a charge of +2. By these runs that charge is never stable, and in a larger cell the defect may not keep it.", "With the Fermi level less than 0.83 eV above the valence-band top, or less than 0.26 eV below the conduction-band bottom, its energy is below zero, so it would form until it had pushed the Fermi level back.", "Another form of this crystal is 1 meV per atom lower, so this one may be unstable to a distortion that this supercell can't hold."]}, "run_times": {"this_property": ["Our DFT code, r²SCAN single point (8 atoms, 72 k-points): 7 s on 4 vCPUs (AMD EPYC).", "Our DFT code, HSE06 single point (8 atoms, 72 k-points): 16 s on 16 vCPUs (AMD EPYC).", "Our DFT code, r²SCAN single point with band energies (8 atoms, 192 k-points, bands at 4 k-points): 6 s on 4 vCPUs (AMD EPYC).", "Our DFT code, r²SCAN DFPT Γ-point phonons, permittivity and Born charges with their ground state (8 atoms, 147 k-points, further k-points of its own for the field's response): 23 s on 16 vCPUs (AMD EPYC).", "pydefect, finite-size charge corrections, 70 runs: 2 to 4 s each on 4 vCPUs, summing to 2.6 min.", "Its runs, timed or not, include those on the perfect crystal, and any on an element, but not those behind its hull of competing phases."]}}